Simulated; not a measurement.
{"formula": "HfO2", "space_group": "Pbca", "property": "point defect", "of": {"defect": "Ni on Hf's site"}, "method": {"name": "r²SCAN supercell at one k-point, searched from several starting structures in PBEsol, relaxed in VASP, given its energies by single points in our DFT code, corrected for its size, and set against HSE06's band edges, with VASP's changes of energy in a larger supercell of 192 atoms", "program": "VASP 6.6.1 for the supercells' structures, with our DFT code for their energies, our DFT code for the band edges and the permittivity, and pydefect 0.10.1 for the correction", "known_error": "Twenty-nine levels of Ti to Cu, nearly all in tetrahedral semiconductors, were 0.2 eV from measured ones on average, but both in gaps of over 3.5 eV were 0.8 too high; formation energies were 0.5 eV off for Schottky and Frenkel pairs, nearly all in halides, and a like calculation of neutral oxygen vacancies was 0.8 eV off; those tests had no larger supercell. All those tests but the oxygen vacancies' had VASP's energies for the supercells, and not our DFT code's. The cells weren't relaxed again in our DFT code, which would usually change the energies only slightly. A capture's relaxation and emission peak are more sensitive to that."}, "notes": ["Charges from +4 to −4 were calculated, in a supercell of 96 atoms whose images lie 10.5 Å apart. There, at one mean-value k-point, away from Γ, VASP relaxed 110 defect structures with PBEsol, and then, with r²SCAN, the best at each charge that the defect held. A relaxation stops, often at its first step in the second functional, once it is predicted to gain under 4 meV more in the first or 8 meV in the second, and that gain is counted. One that runs out of steps may have up to 50 meV left. The size correction (after Kumagai and Oba) uses a static permittivity of 19 to 23 by axis.", "The remaining notes are on the crystal's structure and ground state.", "The measured crystal that matches it was made under high pressure, and may be only metastable at normal pressure.", "A real form can lie above another if it is made at high pressure or temperature. DFT can also misrank two forms, as r²SCAN puts rutile above anatase, and hcp Co above bcc.", "The gap in r²SCAN is typically 20 to 30% too narrow, by our tests."], "caution": "Some of these results are doubtful; see the notes after them.", "values": {"host_band_gap_eV": 5.97, "stable_charges": [4, 3, 2, 0, -1, -2, -4], "further_charges_may_be_stable": true, "transition_levels": [{"charges": "+4/+3", "above_valence_band_eV": 0.54, "below_conduction_band_eV": 5.43}, {"charges": "+3/+2", "above_valence_band_eV": 0.71, "below_conduction_band_eV": 5.26}, {"charges": "+2/0", "above_valence_band_eV": 1.11, "below_conduction_band_eV": 4.86}, {"charges": "0/-1", "above_valence_band_eV": 1.47, "below_conduction_band_eV": 4.5}, {"charges": "-1/-2", "above_valence_band_eV": 1.94, "below_conduction_band_eV": 4.03}, {"charges": "-2/-4", "above_valence_band_eV": 5.26, "below_conduction_band_eV": 0.71}], "formation_energy_with_fermi_level_at_valence_band_top_eV": {"+4": -0.41, "+3": 0.13, "+2": 0.84, "+1": 2.31, "0": 3.07, "-1": 4.53, "-2": 6.48, "-3": 11.79, "-4": 16.99}, "formation_energy_with_fermi_level_in_mid_gap_eV": 0.51, "growth_for_these_energies": {"favours_the_defect": "most", "chemical_potentials_from_elements_at_0_K_eV": {"Ni": -1.24, "Hf": -9.16}, "in_equilibrium_with": ["O₂ gas at 1000 K and 1 bar", "solid NiO from the Materials Project"]}, "unpaired_electrons": {"+4": 0, "+3": 1, "+2": 0, "0": 0, "-1": 3, "-2": 2, "-4": 0}, "capture_of_a_carrier": {"charge_before": -1, "captures": "electron", "zero_phonon_line_eV": 4.03, "relaxation_energy_eV": 0.87, "mean_phonon_energy_meV": 56, "huang_rhys_factor": 15.4, "classical_barrier_to_nonradiative_capture_eV": 2.87, "emission_peak_if_radiative_eV": 3.16, "emission_width_at_300_K_eV": 0.58}}, "structure": {"cell": {"a": 5.063, "b": 10.012, "c": 5.23}, "sites": [["Hf", "8c", 0.2453, 0.1155, 0.0351], ["O", "8c", 0.0023, 0.0229, 0.7385], ["O", "8c", 0.1275, 0.7102, 0.3742]], "relaxed_in": "r²SCAN", "starting_structure": "a measured one from the Crystallography Open Database"}, "ground_state": {"method": "r²SCAN", "program": "our DFT code", "energy_above_hull_meV_per_atom": 15, "magnetic_order": "none"}, "notes_on_the_results": {"notes": ["Aligned by the mean electrostatic potential, HSE06's valence-band top lies 0.72 eV below r²SCAN's, and its conduction-band bottom 0.46 eV above r²SCAN's, whose gap is 4.79 eV with the supercell's settings. These values leave out spin–orbit coupling, which hardly changes the ground state's gap. Unless it is said below, a deep level stays put while those edges move, so its depth changes by that edge's shift.", "The formation energies and levels are from single points in our DFT code with r²SCAN, at the same k-point, on the structures that VASP relaxed: the perfect cell's and the defect's at charges of +4, +3, +2, +1, 0, −1, −2, −3 and −4. The elements' energies are our DFT code's too, as the chemical potentials are. The structures, the spins, the orbitals that decide which states count, the changes in the larger supercell and the relaxation that follows a capture are VASP's. So are r²SCAN's own gap and band edges above, and the energy by which the perfect crystal traps a carrier, which therefore compares only roughly with the energies here.", "With r²SCAN, VASP also relaxed the states that are stable or nearly so in a larger supercell, of 192 atoms whose images lie 14.2 Å apart, and corrected them likewise. That changed their energies by +0.09 eV at +4, +0.11 eV at +3, +0.12 eV at +2, +0.09 eV at +1, +0.02 eV at 0, +0.02 eV at −1, +0.01 eV at −2, −0.02 eV at −3 and +0.01 eV at −4. The results include those changes, while the structures, the relaxation that follows a capture and any other state's energy are the first cell's. Counting from the valence-band top, the first cell alone gave (+4/+3) at 0.51 eV; (+3/+2) at 0.70 eV; (+2/0) at 1.16 eV; (0/−1) at 1.47 eV; (−1/−2) at 1.95 eV; (−2/−4) at 5.26 eV.", "The level (+2/0) takes more than one electron at once (negative U), and there the charge +1 lies 0.36 eV higher. The level (−2/−4) takes more than one electron at once, but there the charge −3 lies 0.05 eV higher, so near that a negative U isn't shown.", "At a charge of −2, with two unpaired electrons and 86% of the atoms' spin on one Ni, it has 5 O at 2.01 to 2.25 Å, where Hf had 7 O at 2.04 to 2.21 Å (of which 2 O are now 2.49 to 2.59 Å away), and lies 0.3 Å off the site. At a charge of −1, with three unpaired electrons and 66% of the atoms' spin on one Ni, it has 7 O at 2.05 to 2.23 Å, where Hf had 7 O at 2.04 to 2.21 Å. At a charge of 0, it has 6 O at 1.90 to 2.21 Å, where Hf had 7 O at 2.04 to 2.21 Å (of which 1 O is now 2.72 Å away), and lies 0.3 Å off the site. At a charge of −4, it has 3 O at 1.86 to 2.14 Å, where Hf had 7 O at 2.04 to 2.21 Å (of which 4 O are now 2.75 to 3.53 Å away), and lies 1.3 Å off the site. At a charge of +2, it has 6 O at 1.85 to 2.03 Å, where Hf had 7 O at 2.04 to 2.21 Å (of which 1 O is now 2.68 Å away), and lies 0.3 Å off the site, and one O atom has moved 1.3 Å off its site.", "At a charge of −1 the defect can capture an electron from the conduction-band bottom, which frees 4.03 eV. The atoms then move, by 2.8 amu^½ Å in mass-weighted distance, and give 0.87 eV to phonons, so the emission peaks at 3.16 eV. Of that relaxation, 0.29 eV is the correction for the cell's size, mostly for the ions' polarisation beyond it. The motion and its forces are only those within the cell. By the forces that set off that motion, the phonons' mean energy is 56 meV, and so the Huang–Rhys factor is 15. That makes the band 0.52 eV wide at half its height in the cold, and 0.58 eV at 300 K. The two states' parabolas cross 2.9 eV up, which is the classical barrier to capture without light. Any error in HSE06's gap passes into these energies. Stiff modes rule the phonons' mean energy, so the Huang–Rhys factor is a lower bound. This isn't the light of a transition within Ni's own d or f shells, which wasn't calculated. In our tests in GaN, this method's emission peaks were 0.15 to 0.9 eV too low.", "At a charge of 0 and −4 at least one starting structure didn't settle, or rearranged the whole cell, and is left out. Where Ni has a partly filled d or f shell, its levels are less sure, since r²SCAN misplaces such a shell.", "O₂ is taken as no richer than at 1000 K and 1 bar, and all else is at 0 K. With the Fermi level less than 0.10 eV above the valence-band top, or less than 2.73 eV below the conduction-band bottom, its energy is below zero, so it would form until it had pushed the Fermi level back.", "The size correction reaches 1.5 eV in the first supercell, so the energy at a charge of −4 is less sure. The level (+4/+3) lies inside r²SCAN's own valence band, and would leave the gap if it moved with that edge to HSE06's. The level (+3/+2) lies inside r²SCAN's own valence band, and would leave the gap if it moved with that edge to HSE06's. By this method, the last hole at a charge of +4 and +3 is bound hardly more deeply, if at all, than one that traps itself in the perfect crystal, which gains 0.63 eV with its self-interaction avoided. So it may belong or pass to the host, and those charges may not be stable. The charge +3 is stable by only 0.09 eV, which is within this method's error, so it may not be stable at all. Its structure at a charge of +4 and +3 isn't described here, and may differ by bonds that are broken or made. No charge more positive than +4 was calculated, though it may reach one, so a level may be missing, and the formation energy too high. Only the nearest neighbours are listed, so longer bonds may be left out. HSE06 often makes so wide a gap too narrow, by a few tenths of an eV or, in the widest, by over 2 eV, so levels may lie further from one edge or both than is given, and one just inside the true gap may be missed. The edges' error also passes into the formation energies of charged states, and of those with a shallow or localised carrier.", "The remaining notes are on the crystal's structure and ground state.", "The crystal lies 15 meV per atom above another structure of this formula, a measured one (COD 1528988) in space group P2_1/c."]}, "run_times": {"this_property": ["Our DFT code, r²SCAN single point, 11 runs: from 27 s (24 atoms, 48 k-points) to 6.1 min (96 atoms, 1 k-point, spin-polarised, charged cell) on 4 vCPUs, summing to 29 min.", "Our DFT code, HSE06 single point with band energies (24 atoms, 18 k-points, bands at 8 k-points): 4.3 min on 16 vCPUs (Intel Xeon).", "Our DFT code, r²SCAN single point with band energies (24 atoms, 64 k-points, bands at 4 k-points): 20 s on 4 vCPUs (AMD EPYC).", "Our DFT code, r²SCAN DFPT Γ-point phonons, permittivity and Born charges with their ground state (24 atoms, 48 k-points, further k-points of its own for the field's response): 2.5 min on 4 vCPUs (AMD EPYC 9R05).", "pydefect, finite-size charge corrections, 107 runs: 2 to 4 s each on 4 vCPUs, summing to 4.6 min.", "Its runs, timed or not, include those on the perfect crystal, and any on an element, but not those behind its hull of competing phases."]}}